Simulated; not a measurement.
{"formula": "LiAsF6·H2O", "space_group": "Imma", "property": "effective masses", "method": {"name": "r²SCAN without spin–orbit coupling or phonons, as the bare bands' conductivity masses, averaged over each edge's carriers at 300 K", "program": "The DFT code and BoltzTraP2 26.3.1", "known_error": "We have no test on bands as narrow as its holes', whose masses depend strongly on the functional, and whose real carriers often hop as small polarons, while in our tests the electrons' masses of 12 semiconductors were 8% off HSE06's."}, "notes": ["A carrier's mass is the harmonic mean over directions.", "The distance to the next band is the least at one k-point, among the states within 0.1 eV of the edge.", "Values are capped at 50 mₑ. A heavier mass is only rough, and the interpolation's noise can make it far too light.", "The remaining notes are on the crystal's structure and ground state.", "The gap of a halide in r²SCAN is typically 25 to 35% too narrow, by our tests."], "structure": {"cell": {"a": 7.406, "b": 10.491, "c": 6.129}, "sites": [["Li", "4c", 0.25, 0.25, 0.25], ["H", "8h", 0, 0.1766, 0.5143], ["As", "4a", 0, 0, 0], ["O", "4e", 0, 0.25, 0.4181], ["F", "8h", 0, 0.0293, 0.7221], ["F", "16j", 0.1663, 0.1157, 0.035]], "relaxed_in": "r²SCAN", "starting_structure": "a calculated one from the Materials Project"}, "values": {"electron_mass_mₑ": 1.0, "electron_masses_by_direction_mₑ": {"along c": 0.95, "along b": 1.0, "along a": 1.0}, "electron_density_of_states_mass_mₑ": 0.97, "effective_density_of_conduction_states_at_300_K_per_cm3": 2.4e+19, "conduction_bottom_at": "Γ", "distance_to_the_next_conduction_band_eV": 0.87, "hole_mass_mₑ": 8.3, "hole_masses_by_direction_mₑ": {"along a": 3.0, "along b": "over 50", "along c": "over 50"}, "hole_density_of_states_mass_mₑ": 12, "effective_density_of_valence_states_at_300_K_per_cm3": 1e+21, "valence_top_at": "Γ", "distance_to_the_next_valence_band_eV": 0.03}, "ground_state": {"method": "r²SCAN", "program": "dft", "energy_above_hull_meV_per_atom": 0, "magnetic_order": "none"}, "notes_on_the_results": {"notes": ["Holes, whose edge lies at Γ: 2.95 mₑ along a, 61 along b and 160 along c, with a harmonic mean of 8.30. Their density-of-states mass, with all bands and valleys, is 11.8 mₑ. At the edge's own wavevector, the next band lies 0.16 eV lower. Among the states within 0.1 eV of the edge, that vertical distance falls to about 0.03 eV."]}, "run_times": {"this_property": ["r²SCAN single point with band energies, 5 runs (22 atoms, 45 k-points): from 8 s (bands at 48 k-points) to 23 s (bands at 320 k-points) on 16 vCPUs (AMD EPYC), summing to 72 s.", "BoltzTraP2, band interpolation and Boltzmann transport (22 atoms, 3 bands, 345 irreducible k-points): 4 s on 4 vCPUs (Intel Xeon).", "Together these used 19 vCPU-minutes."]}}